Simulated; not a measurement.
{"molecule": "AlCl(AsH3)", "what": "The cross section and rate for the ionisation of (arsine)chloroaluminium by electrons, with its polarisability, in the gas", "formula": "H3AlAsCl", "ligands": {"AsH3": "arsine"}, "about": "Each species is calculated as one molecule in vacuum, in its lowest form found. Molecules are chosen to fill series, and some have never been made.", "series": ["The ions of MCl(AsH3), in the gas", "The ions of Al(AsH3)X, in the gas", "The ions of AlClL (L neutral), in the gas", "The ions of AlClₙ(AsH3), in the gas"], "method": {"structure": "The lowest form found of the neutral, a singlet, from starts that the learned potential OrbMol-v2 proposed. It was relaxed in ωB97X-D3(BJ), in PySCF.", "cross_section": "The binary-encounter-Bethe (BEB) model of Kim and Rudd (Phys. Rev. A 50, 3954), a formula with no fitted constant, on the binding and kinetic energies of Hartree–Fock orbitals from PySCF 2.15.1. Those are in def2-TZVP. The level with the largest share (94%) of the orbital that ωB97X-D3(BJ)'s ion lacks is moved to ωB97M-V's vertical ionisation energy, as is any that lies above that, and the others keep Hartree–Fock's energies, which are often too deep. The rates depend strongly on those levels, so they're rougher than the peak. It's the total over all the ions that a collision gives, but leaves out excitation followed by autoionisation. Orbitals of like energies are listed together. Atoms beyond Ne have that basis uncontracted, and SBKJC core potentials, after Huo and Kim (Chem. Phys. Lett. 319, 576). Ionisation from those cores is left out.", "on_G₀W₀'s_levels": "The same sum, on ωB97X-D3(BJ)'s orbitals in that basis, with their binding energies from PySCF's G₀W₀ (density-fitted, by analytic continuation), and with no level moved. Each estimates a band of the photoelectron spectrum, without spin–orbit coupling, though beyond about 20 eV a real band often breaks up into satellites. Levels that DFT puts deeper than 40 eV only keep DFT's energies, and are marked so. A level's make-up is Löwdin's, in the free atoms' orbitals.", "dipole_and_polarisability": "ωB97M-V without its VV10 term, in PySCF, with all electrons in x2c-TZVPPall and diffuse functions. The polarisability is the electronic part alone, from the dipole in small static fields."}, "checks_against_measurements": ["On 13 measured peak cross sections of main-group molecules (etchants, CO2 and halides of Si, Ga, Ge and Sn), BEB on Hartree–Fock's levels is off by a mean of 1.54 Å² (20.6%), and it misses the limits that were set beforehand (20% in values, 50% in their differences, and 85% of those with the right sign). Its mean signed error is -9.8%, and its largest is 3.71 Å². Its differences between related molecules are 38% off, and 10 of the 11 that are clearly not zero have the right sign. On those 13, BEB on G₀W₀'s levels is off by 22.7%, and misses the limits too. On 7 more (alcohols, oxides of nitrogen and C2H2), which are too few to judge, the two are off by 12.5% and 20.6%, or 16.1% and 19.5% with a rough value for SiMe4.", "The rates, and the cross sections away from the peak, aren't checked.", "On 240 measured photoelectron bands up to 20 eV, of 50 small closed-shell molecules with no metal (matched in order), G₀W₀ is off by a mean of 0.24 eV (1.6%) and at most 1.0 eV, which passes the limit of 3% that was set beforehand. On 58 measured first bands of closed shells, many with heavy atoms, G₀W₀ is off by a mean of 0.15 eV (1.3%) and at most 0.5 eV, which passes the limit of 3% that was set beforehand. Radicals' aren't checked.", "On 16 measured polarisabilities (of hydrides, halides, three metallocenes and OsO4), ωB97M-V is off by a mean of 0.31 Å³ (3.6%), which passes the limit of 6% that was set beforehand, as do its trends. It had no case like this one, so this counts as unchecked."], "vertical_ionisation_energy_eV": {"ωB97M-V": 8.56, "PBE0-D3(BJ)": 8.33, "r²SCAN-D4": 8.16, "B2GP-PLYP-D3(BJ)": 8.4, "CCSD(T)": 8.54}, "Hartree–Fock_orbitals_[binding_eV,kinetic_eV,electrons]": [[8.3, 10.3, 2, "moved to the ionisation energy"], [11.0, 15.2, 2], [12.3, 20.9, 4], [14.1, 15.0, 4], [14.7, 17.3, 2], [23.4, 9.8, 2], [28.8, 14.1, 2]], "BEB_cross_section_Å²": {"10 eV": 0.493, "12 eV": 1.29, "15 eV": 3.17, "20 eV": 6.41, "30 eV": 9.96, "50 eV": 12.0, "70 eV": 11.9, "100 eV": 10.9, "200 eV": 7.97, "500 eV": 4.38, "1000 eV": 2.58}, "its_peak": {"eV": 56, "Å²": 12.1}, "BEB_rate_coefficient_for_Maxwellian_electrons_m³_per_s": {"kT = 2 eV": {"value": 6.9e-16, "with_the_methods'_highest_and_lowest_ionisation_energies": [6.9e-16, 8.5e-16]}, "kT = 3 eV": {"value": 4.5e-15, "with_the_methods'_highest_and_lowest_ionisation_energies": [4.5e-15, 5.2e-15]}, "kT = 5 eV": {"value": 2.4e-14, "with_the_methods'_highest_and_lowest_ionisation_energies": [2.4e-14, 2.6e-14]}, "kT = 10 eV": {"value": 1.1e-13, "with_the_methods'_highest_and_lowest_ionisation_energies": [1.1e-13, 1.1e-13]}}, "on_G₀W₀'s_levels": {"G₀W₀_levels_[binding_eV,kinetic_eV,electrons,make-up]": [[8.6, 11.4, 2, "57% Al 3s"], [10.6, 16.9, 2, "42% As 4p, 35% Cl 3p"], [11.6, 21.7, 2, "93% Cl 3p"], [11.7, 19.2, 2, "66% Cl 3p"], [13.5, 15.1, 4, "47% H 1s, 42% As 4p"], [13.8, 16.1, 2, "56% Cl 3p, 22% Al 3s"], [21.0, 9.9, 2, "61% As 4s, 34% H 1s"], [24.2, 14.2, 2, "86% Cl 3s"]], "BEB_cross_section_Å²": {"10 eV": 0.447, "12 eV": 1.35, "15 eV": 3.58, "20 eV": 6.99, "30 eV": 10.8, "50 eV": 13.0, "70 eV": 12.8, "100 eV": 11.7, "200 eV": 8.48, "500 eV": 4.64, "1000 eV": 2.73}, "its_peak": {"eV": 56, "Å²": 13.0}, "BEB_rate_coefficient_for_Maxwellian_electrons_m³_per_s": {"kT = 2 eV": 7.2e-16, "kT = 3 eV": 4.8e-15, "kT = 5 eV": 2.6e-14, "kT = 10 eV": 1.1e-13}, "agreement": "Its first level, at 8.62 eV, is 1% above ωB97M-V's vertical ionisation energy. Its peak is 8% above that on Hartree–Fock's levels, and its rate at kT = 3 eV is 7% above theirs."}, "in_ωB97M-V": {"dipole_moment_D": 2.09, "mean_polarisability_Å³": 13.7}, "atoms_in_ωB97X-D3(BJ)_Å": "Al 0.000 0.000 0.000; Cl 1.804 -0.359 -1.160; As 2.368 1.059 1.866; H 2.784 1.690 3.179; H 3.219 1.957 1.002; H 3.376 -0.062 1.921", "run_times": ["ωB97X-D3(BJ) relaxations of a neutral species, with its vibrations, and its single points in four functionals and with spin–orbit coupling, and its ions at that structure, its Hartree–Fock orbitals and its dipole in small fields, in PySCF (6 atoms): 505 s on 4 vCPUs (AMD EPYC).", "ωB97X-D3(BJ) single points of a neutral and its cation, with the neutral's Hartree–Fock orbitals and G0W0 levels, in PySCF (6 atoms): 50 s on 4 vCPUs (Intel Xeon)."]}